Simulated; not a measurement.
{"formula": "P2S7", "space_group": "P2_1/c", "property": "surface energy and band edges", "of": {"face": "(1 0 0)", "termination": "S, with S at 1.02 Å, P at 1.39 Å, S at 1.73 Å, S at 2.51 Å and S at 3.38 Å beneath it as cut"}, "method": {"name": "r²SCAN+rVV10 on a slab, with HSE06 for the band edges that are marked so", "program": "dft", "known_error": "In our tests on ten faces, ionisation energies were on average 0.4 eV off in HSE06 and 0.8 in r²SCAN, and up to 1.1 and 1.7 too low (MgO), and seven faces' affinities 0.3 and 0.4 eV off on average, and up to 0.9 and 1.2; the surface energy is untested."}, "notes": ["Layers, chains or molecules can stay where the learned potential left them, with forces under the limit, so the outer atoms' moves are unsure.", "The cut isn't flat, but goes round some atoms.", "The cut breaks no bond between nearest neighbours.", "The slab is bare and stoichiometric. A learned potential (PET-OMat) chose its cut and starting positions, from which r²SCAN+rVV10 relaxed it, with its middle held. A reconstruction may have been missed.", "The remaining notes are on the crystal's structure and ground state.", "The gap in r²SCAN+rVV10 is typically 20 to 30% too narrow, by our tests."], "structure": {"cell": {"a": 6.506, "b": 10.755, "c": 12.64, "beta": 93.64}, "sites": [["P", "4e", 0.02, 0.1824, 0.1005], ["P", "4e", 0.3432, 0.7059, 0.8197], ["S", "4e", 0.0325, 0.6461, 0.8224], ["S", "4e", 0.0766, 0.2204, 0.9414], ["S", "4e", 0.1533, 0.6571, 0.1058], ["S", "4e", 0.2336, 0.0708, 0.1548], ["S", "4e", 0.2875, 0.6205, 0.3942], ["S", "4e", 0.404, 0.7404, 0.6605], ["S", "4e", 0.4476, 0.0969, 0.6187]], "relaxed_in": "r²SCAN+rVV10", "starting_structure": "a calculated one from the Materials Project", "slab": {"atoms": 108, "thickness_A": 19.5, "surface_cell": {"a": 10.76, "b": 12.64, "gamma": 90.0}}}, "values": {"surface_energy_J_per_m2": 0.19, "ionisation_energy_eV": 6.53, "electron_affinity_eV": 4.27, "ionisation_energy_hse06_eV": 6.92, "electron_affinity_hse06_eV": 3.96, "gap_at_face_eV": 2.26, "tensile_surface_stress_averaged_over_directions_N_per_m": 0.0, "outer_atoms_move_out_from_slab_middle_A": {"S": 0.1}}, "ground_state": {"method": "r²SCAN+rVV10", "program": "dft", "energy_above_hull_meV_per_atom": 0, "magnetic_order": "none"}, "notes_on_the_results": {"notes": ["Another cut of this face gives 0.15 J/m²."]}, "run_times": {"this_property": ["The learned potential PET-OMat, first guess at the structure, which DFT may not use (36 atoms): 12 s on 4 vCPUs (AMD EPYC).", "The learned potential PET-OMat, screening and relaxations of candidate slabs, 4 runs: from 3.5 min (at most 128 atoms, 1 face) to 8.2 min (at most 128 atoms, 12 faces) on 16 vCPUs, summing to 22 min.", "r²SCAN+rVV10 relaxation in a fixed cell, 8 runs (cell with vacuum): from 21 s (36 atoms, 6 k-points, 8 steps) to 1.9 min (108 atoms, 4 k-points, 7 steps) on 16 vCPUs (AMD EPYC), summing to 10 min.", "r²SCAN+rVV10 single point, 14 runs: from 12 s (36 atoms, 24 k-points) to 62 s (108 atoms, 4 k-points, cell with vacuum) on 16 vCPUs (AMD EPYC), summing to 6.8 min.", "r²SCAN+rVV10 single point (36 atoms, 2 k-points, cell with vacuum): 24 s on 4 vCPUs (AMD EPYC).", "r²SCAN+rVV10 single point with band energies, 6 runs: from 8 s (36 atoms, 18 k-points, bands at 1 k-point) to 2.4 min (108 atoms, 4 k-points, bands at 12 k-points, cell with vacuum) on 16 vCPUs (AMD EPYC), summing to 7.0 min.", "HSE06 single point with band energies (36 atoms, 8 k-points, bands at 2 k-points): 34 s on 32 vCPUs (AMD EPYC).", "HSE06 single point, 2 runs (cell with vacuum): 88 s (36 atoms, 2 k-points) and 6.2 min (72 atoms, 1 k-point) on 16 vCPUs (AMD EPYC).", "HSE06 single point, 2 runs (72 atoms, 2 k-points, cell with vacuum): 18 to 26 min each on 32 vCPUs (AMD EPYC).", "Together these used 38 vCPU-hours.", "These runs were for 4 cuts of its faces together."]}}